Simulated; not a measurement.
{"step": "NH3* → NH2* + H*", "covered_by": "CH2CHCH2*, 3 in the cell, or 3.0 a nm²", "face": "Rh(111)", "about": "Part of a network of reactions for the thermal atomic layer deposition of Rh on itself. The slab was cut from the crystal at rev-vdW-DF2's lattice (a = 3.811 Å), and is 6.6 Å thick, with its lowest 50% of atoms held. In rev-vdW-DF2's tests of this slab with Cl, CO and an adatom, a finer k-mesh than the energies' moved an energy of adsorption by up to 0.01 eV (0.6%), a wider cell (where the site was the same) by 0.04 eV (2.1%), and more held layers by 0.06 eV (3.0%), where the percentages are of those energies' mean size. The clean slab has no moment in rev-vdW-DF2, but r²SCAN+rVV10 has a magnetic state that is 3 meV an atom lower, which isn't used.", "method": "Plane-wave PAW DFT in our DFT code. rev-vdW-DF2 made the structures and vibrations, from starts that learned potentials proposed, and r²SCAN+rVV10, optB88-vdW and RPBE are single points on those structures. optB88-vdW is close kin to rev-vdW-DF2, so their agreement shows little. RPBE has no dispersion, so it binds large fragments too weakly, to the slab and to each other. A star marks what is adsorbed. Energies are electronic, with no zero-point energy unless they say so. PET-MAD ran with D3 dispersion. The slab is Rh64, with its lowest 32 atoms held, in a cell of 1.01 nm² by 22.5 Å, with a dipole correction. Its k-mesh is 2×2 shifted for structures and 3×3 shifted for energies, which are extrapolated from a Gaussian smearing of 0.2 eV. Each energy had a search for lower electronic states. rev-vdW-DF2's also tested for a magnet, and the other methods have spin only where it found one. In a bond or a structure the slab's atoms are marked (s) and the layer's (l), and z is from the slab's highest atom under the layer alone. Atoms count as bonded within 1.22 times the sum of their covalent radii plus 0.1 Å, and hollows of different stacking aren't told apart. Wavenumbers are with the slab held still, so by the reduced mass the stretch of a bond to one of its atoms is too low, by up to about half where that atom is much the lighter. The layer is held still too, so the stretch of a heavy atom's bond to one of its light atoms can be several times too low. The layer's copies are spectators, and whatever the equation names is added to them. Every structure has that same count, which stay whole on the slab but are arranged anew, and its energy is taken against the layer alone, as its own search arranged it, which needn't be the lowest way. What is added can squeeze the spectators into the rest of a small cell, which can cost more than on a wide face at this coverage. Only a metal atom that is added, bare or in a complex, may bond to spectators, and not if one of its ligands is their like. Any other bond to one counts as another species, and so as another step. Whether such a layer would form, or last at a process's temperature, isn't tested here. Each reactant and product is at its lowest found, in a cell of its own with the whole layer.", "the_layer_alone_in_rev-vdW-DF2": {"copies_by_their_bonds": {"C to 1 Rh (×3)": 3}}, "search": "The learned potential PET-MAD began 18 scans and 40 guesses with the bonds half made, tried tops in 64 further arrangements of the spectators, and refined the lowest. DFT tried 3 of its lowest paths, and a lower one may exist. Moves between sites, of the spectators too, are taken to be faster than the step.", "known_errors": ["Against 15 barriers of small molecules on Ru, Rh, Ir and NiAl, derived from measurements (three are those of functionals that match molecular beams, one of them RPBE), the mean absolute error was 0.41 eV (46% of the mean size) in rev-vdW-DF2, 0.50 (55%) in r²SCAN+rVV10, 0.35 (39%) in optB88-vdW and 0.16 (18%) in RPBE. On average rev-vdW-DF2 put the 7 from the gas 0.56 eV (77%) too low, the 5 splittings on the surface 0.29 eV (31%) too low and the 3 recombinations 0.28 eV (22%) too high. In rev-vdW-DF2, 29 differences between them of over 0.2 eV (0.87 on average) were 58% off, and 86% had the right sign. So rev-vdW-DF2 missed our pass mark (0.2 eV and 25%, with differences under 50% off and 85% right in sign). RPBE met it. Trends between faces are barely tested. No measured case had a halogen, a precursor or a large ligand, or was on Mo or a silicide.", "That check is of clean faces. Among spectators only two values were checked, water's binding among O on Ru and CO's barrier to burning among O on Rh (with 0.44 of a layer, against the measured 0.5), and the mean absolute error was 0.18 eV (20% of the mean size) in rev-vdW-DF2, 0.33 (37%) in r²SCAN+rVV10, 0.18 (21%) in optB88-vdW and 0.27 (30%) in RPBE. These are too few for a pass.", "A lower arrangement may exist. A fragment that is no step's reactant has seldom had such a start.", "Of 161 random states and tops on covered faces, a search twice as long from another seed found one lower by over 0.1 eV for 29 (18%), by 1.12 eV at most, and only a higher one for 25. It found one for 1 of the 2 that had none.", "In 14 random cases with no spin in the narrower cells, VASP's r²SCAN+rVV10 gave the saddles' heights over their two ends within 0.008 eV of this program's on average (1.0% of their mean size), and 0.04 eV at worst."], "outcome": "The top is a saddle that was converged on DFT's forces, with a negative curvature along its mode. DFT relaxations from its two sides gave the structures before and after it. Those could stop at 0.05 eV/Å, so either may be a shelf and no true minimum.", "top_above_the_reactants_eV": {"covered": {"rev-vdW-DF2": 1.21, "r²SCAN+rVV10": 1.29, "optB88-vdW": 1.26, "RPBE": 1.34, "range": "0.13 eV, 10% of their mean size (0.08 eV without RPBE)"}, "clean": {"rev-vdW-DF2": 1.37, "r²SCAN+rVV10": 1.38, "optB88-vdW": 1.42, "RPBE": 1.52}}, "top_above_the_free_molecule_eV": {"covered": {"rev-vdW-DF2": 0.44, "r²SCAN+rVV10": 0.36, "optB88-vdW": 0.48, "RPBE": 1.3, "range": "0.94 eV, 146% of their mean size (0.12 eV without RPBE)", "signs": "agree"}, "clean": {"rev-vdW-DF2": 0.23, "r²SCAN+rVV10": 0.12, "optB88-vdW": 0.29, "RPBE": 0.93}}, "top_above_the_products_eV": {"covered": {"rev-vdW-DF2": 1.21, "r²SCAN+rVV10": 1.36, "optB88-vdW": 1.19, "RPBE": 1.11, "range": "0.25 eV, 21% of their mean size (0.17 eV without RPBE)"}, "clean": {"rev-vdW-DF2": 1.23, "r²SCAN+rVV10": 1.33, "optB88-vdW": 1.24, "RPBE": 1.22}}, "reaction_energy_eV": {"covered": {"rev-vdW-DF2": 0.0, "r²SCAN+rVV10": -0.06, "optB88-vdW": 0.07, "RPBE": 0.23, "range": "0.29 eV, of values near zero (0.13 eV without RPBE)", "signs": "differ"}, "clean": {"rev-vdW-DF2": 0.13, "r²SCAN+rVV10": 0.05, "optB88-vdW": 0.19, "RPBE": 0.29}}, "rise_of_the_top_from_the_clean_face_eV": {"rev-vdW-DF2": 0.21, "r²SCAN+rVV10": 0.24, "optB88-vdW": 0.19, "RPBE": 0.37, "range": "0.18 eV, 71% of their mean size (0.05 eV without RPBE)", "signs": "agree"}, "rates": {"about": "By transition-state theory, at kT/h over the highest in free energy of the top and the two sides, with no tunnelling, diffusion or count of equivalent paths. Where two fragments meet, a constant is per site, and is to be multiplied by both coverages. The adsorbate's atoms vibrate harmonically on a rigid slab, with imaginary modes and those under 50 cm⁻¹ raised to that, which understates the entropy of what is loosely bound. They leave out the layer's own vibrations and the entropy of its arrangements.", "°C": [200, 300, 400], "forward": {"rev-vdW-DF2_zero_point_change_to_the_top_eV": -0.3, "rev-vdW-DF2_prefactor_over_the_top_at_300_°C_per_s": "1.9e+13", "log10_rate_constant_per_s": {"rev-vdW-DF2": [3.5, 5.3, 6.6], "r²SCAN+rVV10": [2.5, 4.5, 5.9], "optB88-vdW": [2.9, 4.8, 6.2], "RPBE": [2.0, 4.1, 5.5], "range": [1.5, 1.2, 1.1], "range_without_RPBE": [1.0, 0.8, 0.7]}}, "backward": {"rev-vdW-DF2_zero_point_change_to_the_top_eV": -0.12, "rev-vdW-DF2_prefactor_over_the_top_at_300_°C_per_s": "4.8e+13", "log10_rate_constant_per_s": {"rev-vdW-DF2": [1.9, 4.1, 5.6], "r²SCAN+rVV10": [0.3, 2.8, 4.5], "optB88-vdW": [2.2, 4.3, 5.8], "RPBE": [3.0, 4.9, 6.3], "range": [2.7, 2.1, 1.8], "range_without_RPBE": [1.9, 1.5, 1.3]}}, "from_the_gas": {"about": "Of an ideal gas that is trapped at every collision, and then either leaves or takes this step, on 15 sites a nm². It assumes a free way to where the path begins, which may be a ready hole in the layer, so the real chance may be orders of magnitude lower.", "collisions_per_site_and_s_at_10_Pa": [20000.0, 18000.0, 16000.0], "log10_chance_per_collision_if_the_way_in_is_free": {"rev-vdW-DF2": [-5.7, -5.1, -4.6], "r²SCAN+rVV10": [-4.9, -4.4, -4.0], "optB88-vdW": [-6.2, -5.5, -4.9], "RPBE": [-14.9, -12.7, -11.1], "range": [10.0, 8.3, 7.1], "range_without_RPBE": [1.3, 1.1, 0.9]}}}, "in_rev-vdW-DF2": {"apart": {"NH3*": "N to 1 Rh", "H*": "H to 3 Rh", "NH2*": "N to 2 Rh"}, "along_the_path": {"before": {"eV_against_the_top_on_the_structures_mesh": -1.18, "parting_N1–H3_Å": 1.03, "bonded": "N to 1 Rh"}, "top": {"eV_against_the_top_on_the_structures_mesh": 0.0, "parting_N1–H3_Å": 1.64, "bonded": "N to 1 Rh; H to 2 Rh"}, "after": {"eV_against_the_top_on_the_structures_mesh": -1.02, "parting_N1–H3_Å": 2.48, "bonded": "N to 2 Rh; H to 3 Rh"}}, "at_the_top": {"bonds_to_the_slab_Å": {"N1–Rh(s)": [2.03], "H3–Rh(s)": [1.85, 1.85]}, "own_bonds_Å": {"N1–H2": 1.02, "N1–H4": 1.02}, "bader_charge_e": -0.21, "bader_charges_e": {"N1": -0.96, "H2": 0.35, "H3": 0.05, "H4": 0.35}, "work_function_eV": {"the_layer_alone": 4.13, "with_it": 3.99}, "wavenumbers_cm-1": "908i 115 175 341 403 450 569 656 885 1424 3344 3473", "to_the_nearest_spectators_Å": ["H3–H(l) 2.90", "H4–H(l) 3.02", "N1–C(l) 3.56"], "structure_Å": "N1 0.00 0.00 1.83; H2 -0.85 0.10 2.39; H3 -0.02 -1.43 1.02; H4 0.84 0.12 2.40; Rh(s) -0.01 0.61 -0.10; Rh(s) -1.37 -1.74 -0.20; Rh(s) 1.35 -1.76 -0.18; H(l) -1.02 -3.89 2.19; H(l) 3.79 0.74 2.23; C(l) -1.57 3.19 1.97"}}, "run_times": ["a search for a fragment's layers with the learned potential PET-MAD (136 atoms): 3,012 s on 16 vCPUs (AMD EPYC).", "anneals by molecular dynamics, and relaxations with a learned potential, and not DFT (88 atoms): 107 s on one shared H100.", "relaxations with a learned potential, and not DFT (88 atoms): 1 s on one shared H100.", "rev-vdW-DF2 relaxation of a slab in our DFT code, 5 runs (88 atoms): 83 to 129 s each on 16 vCPUs (AMD EPYC, Intel Xeon).", "rev-vdW-DF2 single point on a slab in our DFT code, with a search for lower electronic states, 4 runs (88 to 92 atoms): 24 to 727 s each on 16 vCPUs (AMD EPYC, Intel Xeon).", "a search for a fragment's poses with the learned potential PET-MAD (68 atoms): 59 s on 16 vCPUs (AMD EPYC).", "a search for a step's saddles with the learned potential PET-MAD, 2 runs (68 to 92 atoms): 921 to 1,361 s each on 16 vCPUs (AMD EPYC).", "a search for a fragment's poses among spectators with the learned potential PET-MAD (92 atoms): 413 s on 16 vCPUs (Intel Xeon).", "rev-vdW-DF2 search for a saddle and its ends in our DFT code, with the learned potential PET-MAD choosing the steps (92 atoms): 832 s on 16 vCPUs (AMD EPYC).", "r²SCAN+rVV10 single point on a slab in our DFT code, with a search for lower electronic states, 2 runs (88 to 92 atoms): 127 to 187 s each on 16 vCPUs (AMD EPYC).", "optB88-vdW single point on a slab in our DFT code, with a search for lower electronic states, 2 runs (88 to 92 atoms): 74 to 87 s each on 16 vCPUs (AMD EPYC, Intel Xeon).", "RPBE single point on a slab in our DFT code, with a search for lower electronic states, 2 runs (88 to 92 atoms): 41 to 152 s each on 16 vCPUs (AMD EPYC, Intel Xeon).", "rev-vdW-DF2 force constants of an adsorbate by finite differences in our DFT code (92 atoms): 367 s on 16 vCPUs (AMD EPYC)."]}